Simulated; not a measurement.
{"formula": "Cs2La2PaSe6", "space_group": "C2/m", "property": "relaxed structure and formation energy", "method": {"name": "r²SCAN+rVV10", "program": "dft", "known_error": "On compounds of Pa to Cm in our tests, with or without rVV10, it missed over 50 measured formation enthalpies by 0.07 to 0.08 eV per atom and 147 volumes by 2.2% on average. Its competing phases and elements may have used any of our builds. Put on one zero, their energies agreed within 0.13 meV per atom in nine of ten, but about one magnetic run in fifty ended in another state."}, "notes": ["A learned potential took the relaxation's first steps, and DFT finished it. No distortion of lower symmetry was looked for, except any that an order of spins or orbitals brings, so the crystal may be unstable against one.", "The values with spin–orbit coupling rest on a further run, with no atom moved and the spins started along c. All the others leave it out. With Pa to Cm we haven't tested the coupling's effect on the formation energy against measurement, and it can differ much between functionals and between programs.", "The hull is built from a list of measured and predicted phases of these elements, in the same method. Most of those were relaxed by a learned potential and then loosely by DFT, which in a few left the potential's cell as it was.", "In our tests the cohesive energies of Th to Cm missed by up to 1 eV per atom.", "A label such as Se1 counts that element's sites, in the structure's order.", "The formation energy is relative to bcc Cs, double hcp La, tetragonal Pa and trigonal Se.", "Our list of phases has no other structure of this formula, so none was compared.", "Few compounds of Pa have been made, so a missing competing phase is likelier than usual.", "A partly filled 5f shell has several states in r²SCAN, and a calculation can end in one that is up to 0.1 eV per atom above the lowest, with another gap and another ranking of the magnetic orders.", "The moments on protactinium are the spins alone, without the orbital moment, which opposes the spin and is usually as large or larger. The real moments on protactinium, and their order, may be quite different, or they may vanish.", "Protactinium has no stable isotope, so this crystal is radioactive.", "With spin–orbit coupling a gap in r²SCAN+rVV10 is usually too narrow, so it needn't be nearer the real one than the gap without.", "r²SCAN+rVV10 can choose the wrong magnetic order, or give one to a crystal that really has none."], "caution": "Some of these results are doubtful; see the notes after them.", "structure": {"cell": {"a": 7.567, "b": 13.028, "c": 8.811, "beta": 106.94}, "sites": [["Cs", "4g", 0, 0.1705, 0], ["La", "4h", 0, 0.3339, 0.5], ["Pa", "2c", 0, 0, 0.5], ["Se", "4i", 0.2537, 0, 0.3126], ["Se", "8j", 0.2231, 0.1601, 0.6873]], "relaxed_in": "r²SCAN+rVV10", "before_relaxation": {"source": "a calculated one from the Alexandria database", "space_group": "C2/m", "cell": {"a": 7.627, "b": 13.111, "c": 8.93, "beta": 106.81}, "sites": [["Cs", "4g", 0, 0.1698, 0], ["La", "4h", 0, 0.3339, 0.5], ["Pa", "2c", 0, 0, 0.5], ["Se", "4i", 0.2533, 0, 0.3159], ["Se", "8j", 0.2213, 0.1598, 0.6841]]}}, "values": {"formation_energy_eV_per_atom": -1.964, "energy_above_hull_meV_per_atom": 23, "cohesive_energy_eV_per_atom": 4.97, "band_gap_eV": 0.85, "gap_is_direct": false, "least_direct_gap_eV": 0.88, "density_g_per_cm3": 4.99, "volume_Å3_per_atom": 37.77, "magnetic_order": "ferromagnetic", "kind_of_order_is_decided_in_this_method": false, "net_moment_μB_per_formula_unit": 1.0, "formation_energy_with_spin_orbit_eV_per_atom": -1.964, "band_gap_with_spin_orbit_eV": 0.69, "dimensions_of_bonding": 3, "is_polar": false, "nearest_neighbours_Å": {"Pa–Se": 2.87, "La–Se": 3.01, "Cs–Se": 3.62}, "neighbours": {"Cs": "6 Se (2 at 3.62, 2 at 3.63 and 2 at 3.67 Å)", "La": "6 Se (4 at 3.01 and 2 at 3.02 Å) [LaSe₆ octahedron, angles 82 to 96°]", "Pa": "6 Se (2 at 2.87 and 4 at 2.88 Å) [PaSe₆ octahedron]", "Se1": "1 Pa at 2.87 Å, 2 La at 3.01 Å and 2 Cs at 3.62 Å", "Se2": "1 Pa at 2.88 Å, 2 La at 3.01 and 3.02 Å and 2 Cs at 3.63 and 3.67 Å"}, "lowest_mixture_of_other_formulas": [{"formula": "CsLaSe2", "space_group": "R-3m", "share_of_atoms": 0.485, "formation_energy_eV_per_atom": -2.095, "structure_is_by_analogy": true}, {"formula": "Cs2Pa2Se5", "space_group": "Cmce", "share_of_atoms": 0.273, "formation_energy_eV_per_atom": -1.666, "structure_is_from": "Alexandria"}, {"formula": "La2PaSe5", "space_group": "Pnma", "share_of_atoms": 0.242, "formation_energy_eV_per_atom": -2.133, "structure_is_by_analogy": true}], "energy_above_that_mixture_meV_per_atom": 23}, "notes_on_the_results": {"notes": ["Through its 6 Se, La shares edges with 3 La and 3 Pa. Through its 6 Se, Pa shares edges with 6 La. That count leaves out Cs.", "The magnetic order is undecided, since the lowest states are too close to rank with confidence. The spins lie 7.5 Å or more apart and hardly couple, so they would be paramagnetic at all but the lowest temperatures.", "The band gap is indirect, from Γ to the zone-boundary point k = (0.5, 0.5, −0.5). Both edges of the gap belong to the majority spin. The least direct gap within one spin lies at the zone-boundary point k = (0, 1, 0). r²SCAN puts the filled 5f levels of protactinium too high and the empty ones too low, so the real gap may be much wider than r²SCAN's. Here k is in the reciprocal axes of the conventional cell."]}, "run_times": {"relaxation_and_ground_state": ["The learned potential PET-MAD, first guess at the structure, which DFT may not use (11 atoms): 14 s on 4 vCPUs (AMD EPYC).", "r²SCAN+rVV10 single point, 6 runs (11 atoms): from 14 s (30 k-points, light settings) to 26 s (36 k-points, spin-polarised, light settings) on 4 vCPUs, summing to 2.2 min.", "r²SCAN+rVV10 single point, 7 runs (spin-polarised): from 7 s (11 atoms, 42 k-points, light settings) to 25 s (11 atoms, 128 k-points) on 16 vCPUs (AMD EPYC), summing to 96 s.", "r²SCAN+rVV10 relaxation, 3 runs (spin-polarised): from 20 s (11 atoms, 100 k-points, 2 steps) to 32 s (22 atoms, 50 k-points, 2 steps) on 16 vCPUs (AMD EPYC), summing to 77 s.", "r²SCAN+rVV10 single point with band energies, 3 runs (11 atoms, spin-polarised): from 13 s (30 k-points, bands at 14 k-points) to 30 s (100 k-points, bands at 47 k-points) on 16 vCPUs (AMD EPYC), summing to 73 s.", "r²SCAN+rVV10+SOC single point with band energies, 2 runs (11 atoms, 30 k-points): 34 s (bands at 14 k-points) and 45 s (with a search for the band edges over many further k-points) on 16 vCPUs (AMD EPYC).", "Together these used 96 vCPU-minutes."]}}